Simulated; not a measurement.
{"formula": "Ni2Te3", "space_group": "R-3m", "property": "orbital make-up of the electronic states", "method": {"name": "r²SCAN+rVV10, with Löwdin's projections of the states", "program": "our DFT code", "known_error": "In our tests on 61 crystals, our DFT code and VASP agreed within 0.05 eV on a centre and 1 point on a share nine times in ten, but another choice of orbitals often changes a share by 10 to 60% of itself, and typically moves a centre by 0.1 eV, or by 0.3 for an early metal's d and 0.7 for a metal's p."}, "notes": ["Our DFT code projects the states on free atoms' orbitals, made orthogonal by Löwdin's method, and our own script averages over energy, so counts and shares are approximate.", "A shell's centre is the mean energy of the middle 80% of its filled states, over all its element's atoms, and its marks are the means around their 10% and 90% points. Its count includes its share of the bonds, so a formally empty shell has one too.", "Energies are from the Fermi level, and states are counted down to −12 eV, or −17 for Te 5s and Te 5p. A shell may have gaps between its marks, so its centre is a mean and needn't be a level. Weight in a distant band can pull a mark far out, and the centre too.", "Densities of states are of both spins, and are converged to about 5%, except beside narrow peaks and in dips. Those at the Fermi level are averaged over about 0.1 eV, so beside a steep edge they take in its tail.", "The rest of the states lies in shells that aren't named, such as most elements' outer s, or in no orbital, as between the atoms. Most metals' empty p shells aren't projected on, so their neighbours' counts and shares take in part of that weight.", "These states are calculated without spin–orbit coupling, which would split Te 5p."], "structure": {"cell": {"a": 3.834, "c": 50.464}, "sites": [["Ni", "6c", 0, 0, 0.0526], ["Ni", "6c", 0, 0, 0.156], ["Te", "6c", 0, 0, 0.2548], ["Te", "6c", 0, 0, 0.3603], ["Te", "6c", 0, 0, 0.4667]], "relaxed_in": "r²SCAN+rVV10", "starting_structure": "a calculated one, made by putting other elements into a structure from the Materials Project or the Crystallography Open Database and relaxing it with the learned potential PET-OMat"}, "values": {"filled_shells": {"Ni 3d": {"electrons_per_atom": 8.8, "centre_eV": -2.4, "lower_mark_eV": -4.0, "upper_mark_eV": -1.2}, "Te 5s": {"electrons_per_atom": 1.9, "centre_eV": -11.91, "lower_mark_eV": -13.3, "upper_mark_eV": -7.5}, "Te 5p": {"electrons_per_atom": 4.2, "centre_eV": -3.77, "lower_mark_eV": -6.3, "upper_mark_eV": -1.0}}, "states_at_the_fermi_level_per_eV_per_atom": 0.53, "mean_states_per_eV_per_atom_in_ranges_from_the_fermi_level": {"−1.5 to 0 eV": 0.75, "−0.3 to 0 eV": 0.41, "0 to 0.3 eV": 0.64, "0 to 1.5 eV": 0.64}, "shares_at_the_fermi_level_percent": {"Te 5p": 51, "Ni 3d": 41, "Te 5s": 3, "the rest": 5}, "states_at_the_fermi_level_per_eV_per_atom_of_its_element": {"Ni 3d": 0.54, "Te 5s": 0.029, "Te 5p": 0.45}}, "ground_state": {"method": "r²SCAN+rVV10", "program": "our DFT code", "energy_above_hull_meV_per_atom": 31, "magnetic_order": "none"}, "notes_on_the_results": {"notes": ["Within 1.5 eV of the Fermi level the density of states, per eV and atom and averaged over about 0.1 eV, is highest (1.50) at −1.35 eV. Within 1.5 eV of the Fermi level it is lowest (0.39) at −0.20 eV."]}, "run_times": {"this_property": ["Our DFT code, r²SCAN+rVV10 single point with density of states (10 atoms, 11×11×11 k-mesh, 20×20×20 k-mesh for the density of states): 88 s on 16 vCPUs (AMD EPYC)."]}}